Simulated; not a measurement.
{"formula": "MgAu3In", "space_group": "P2_1/m", "property": "optical response and colour of a metal", "method": {"name": "r²SCAN", "program": "dft", "known_error": "In our tests on 21 metals, its reflectance near 633 nm missed the measured one by 4 percentage points in the median, but by 19 to 28 in copper, TiN and AuAl₂, and in an earlier test by 38 in VN."}, "notes": ["The spectrum is that of independent particles, without local fields or spin–orbit coupling. The free electrons' damping isn't calculated, but taken as 0.1 eV. The transitions between bands are smeared by 0.1 eV, and their lifetimes, which would smooth peaks and dips, are left out.", "A reflectance is a flat surface's at normal incidence, and the colour is that of its mirror reflection in daylight. They and ε are means over polarisations. The film is free-standing and has that mean ε, and the sunlight is AM1.5G. The sphere is far smaller than the wavelength, and a value for a range is a mean over photon energy.", "r²SCAN puts the filled d bands of Au too high, so any transitions from them begin too low, in a true metal by some tenths of an eV.", "The lowest plasmon is taken as the first energy at which ε₁ rises through zero with an ε₂ under 2, or under 5 if that zero is sharp."], "values": {"unscreened_plasma_energy_of_free_electrons_eV": 6.07, "least_unscreened_plasma_energy_over_polarisations_eV": 4.73, "polarisation_of_plasmon_and_onset": "in the direction in which the crystal conducts best", "lowest_plasmon_eV": null, "interband_onset_eV": null, "reflectance_percent": {"450 nm": 68, "550 nm": 75, "633 nm": 76, "650 nm": 76}, "permittivity_at_633_nm": {"ε1": -19, "ε2": 17}, "interband_ε2": {"0.5 eV": 79, "0.75 eV": 49, "1 eV": 35, "1.25 eV": 33, "1.5 eV": 30, "2 eV": 16, "3 eV": 6.3, "5 eV": 4.1}, "plasmonic_quality_−ε1/ε2_at_633_nm": 1.1, "colour_CIELAB": {"L*": 89, "a*": -1, "b*": 5, "C*": 5}, "sunlight_absorbed_by_an_opaque_piece_percent": 25, "daylight_through_a_10_nm_film_percent": 26, "width_of_hyperbolic_range_eV": 0.0, "absorption_of_a_small_sphere_in_water_um2_per_um3": {"400 to 700 nm": 18, "700 to 1350 nm": 3.1}, "mean_interband_ε2_from_800_to_2500_nm": 42}, "structure": {"cell": {"a": 4.931, "b": 4.867, "c": 8.513, "beta": 96.87}, "sites": [["Mg", "2e", 0.162, 0.25, 0.1356], ["Au", "2e", 0.0892, 0.25, 0.7917], ["Au", "2e", 0.6432, 0.25, 0.9797], ["Au", "2e", 0.6855, 0.25, 0.3195], ["In", "2e", 0.5705, 0.25, 0.6259]], "relaxed_in": "r²SCAN", "starting_structure": "a calculated one from the Alexandria database"}, "ground_state": {"method": "r²SCAN", "program": "dft", "energy_above_hull_meV_per_atom": 63, "magnetic_order": "none"}, "notes_on_the_results": {"notes": ["The free electrons' plasma energy is 6.07 eV (6.7 along b, 6.5 at 33° from c and 4.7 at 40° from a). The plasmon is given for light polarised in the direction in which the crystal conducts best. That polarisation's ε₁ first rises through zero at 8.32 eV, but with an ε₂ of 2.1 that is too damped to count as a plasmon. With such a loss a zero counts only if its width is under a fifth of its energy, and this one's width is more than that energy. That polarisation has no plasmon up to 22 eV.", "For light polarised in the direction in which the crystal conducts best, the ε₂ of the transitions between bands is already over 1 at 0.3 eV, the lowest energy that is looked at, so no onset is given.", "At 633 nm, depending on the polarisation, the reflectance runs from 72 to 78%, a contrast of 7 points by the unrounded values.", "The absorption of a small sphere of it in water has no strong, clear peak between 0.5 and 5 eV, but rises to 109 μm² per μm³ by 5 eV. The sphere's plasmon needs ε₁ near −3.5 and a small ε₂.", "From 7.84 eV to 7.96 eV, ε₁ is negative for one polarisation and positive for another. But to count as hyperbolic it has to be larger in size than ε₂ in both, and no such range is 0.05 eV wide. Within that stretch it comes nearest at 7.88 eV, where ε is −0.38 + 2.5i at 23° from c and 0.01 + 2.6i at 30° from a."]}, "run_times": {"this_property": ["r²SCAN single point with independent-particle optics (10 atoms, 320 k-points, 141 bands, k·p interpolation between the k-points): 77 s on 16 vCPUs (Intel Xeon)."]}}